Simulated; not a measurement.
{"formula": "Ca3Ni2Sn3", "space_group": "C2/m", "property": "relaxed structure and formation energy", "method": {"name": "r²SCAN", "program": "dft", "known_error": "On alloys and other crystals with few anions or none in our tests, it missed measured formation enthalpies by 0.05 eV per atom and volumes by 1.5% on average. Its competing phases and elements may have used any of our builds. Put on one zero, their energies agreed within 0.13 meV per atom in nine of ten, but about one magnetic run in fifty ended in another state."}, "notes": ["A learned potential took the relaxation's first steps, and DFT finished it. No distortion of lower symmetry was looked for, except any that an order of spins or orbitals brings, so the crystal may be unstable against one.", "The values with spin–orbit coupling rest on a further run, with no atom moved. All the others leave it out.", "The hull is built from a list of measured and predicted phases of these elements, in the same method. Most of those were relaxed by a learned potential and then loosely by DFT, which in a few left the potential's cell as it was.", "In our tests the cohesive energies of 22 transition metals missed by 0.4 eV per atom on average, and a compound carries its elements' errors in proportion.", "The states at the Fermi level are averaged over about 0.1 eV.", "A label such as Ca1 counts that element's sites, in the structure's order.", "The formation energy is relative to fcc Ca, ferromagnetic fcc Ni and grey Sn.", "r²SCAN puts grey tin, the reference for Sn, about 0.1 eV per atom too far below white tin, the metal (against the real difference in Mehl et al., arXiv:2010.07168). So a metal's formation energy can be about 0.1 eV too high for each Sn atom, as our fit to measured intermetallics also finds, with a wide scatter. That changes its energy above the hull only where elemental Sn is a competing phase."], "values": {"formation_energy_eV_per_atom": -0.527, "energy_above_hull_meV_per_atom": 38, "cohesive_energy_eV_per_atom": 3.69, "band_gap_eV": 0.0, "states_at_fermi_level_per_eV_per_atom": 0.56, "unenhanced_sommerfeld_coefficient_mJ_per_K2_per_mol_of_atoms": 1.31, "density_g_per_cm3": 5.23, "volume_Å3_per_atom": 23.56, "magnetic_order": "none", "formation_energy_with_spin_orbit_eV_per_atom": -0.527, "band_gap_with_spin_orbit_eV": 0.0, "states_at_fermi_level_with_spin_orbit_per_eV_per_atom": 0.56, "dimensions_of_bonding": 3, "is_polar": false, "nearest_neighbours_Å": {"Ni–Sn": 2.52, "Ca–Ni": 2.69, "Ca–Sn": 3.24}, "neighbours": {"Ca1": "8 Sn (4 at 3.24 and 4 at 3.41 Å), 2 Ni at 3.62 Å and 4 Ca (2 at 3.63 and 2 at 3.75 Å)", "Ca2": "4 Ni (1 at 2.69, 1 at 2.90 and 2 at 3.31 Å, the nearest two 138° apart), 7 Sn at 3.38 to 3.49 Å and 2 Ca at 3.63 and 3.75 Å", "Ni": "3 Sn (2 at 2.52 and 1 at 2.55 Å), 2 Ni at 2.64 Å and 5 Ca (2 at 2.69 to 2.90 and 3 at 3.31 to 3.62 Å)", "Sn1": "8 Ca at 3.41 Å and 4 Sn (2 at 3.51 and 2 at 3.56 Å) [cuboctahedron]", "Sn2": "3 Ni (2 at 2.52 and 1 at 2.55 Å), 7 Ca at 3.24 to 3.49 Å and 2 Sn at 3.51 and 3.56 Å"}, "lowest_mixture_of_other_formulas": [{"formula": "Ca2NiSn2", "space_group": "C2/m", "share_of_atoms": 0.938, "formation_energy_eV_per_atom": -0.602, "structure_is_from": "OQMD"}, {"formula": "Ni", "share_of_atoms": 0.062}], "energy_above_that_mixture_meV_per_atom": 38}, "structure": {"cell": {"a": 16.748, "b": 4.385, "c": 5.213, "beta": 99.95}, "sites": [["Ca", "2a", 0, 0, 0], ["Ca", "4i", 0.1584, 0, 0.5726], ["Ni", "4i", 0.2193, 0, 0.0847], ["Sn", "2d", 0, 0.5, 0.5], ["Sn", "4i", 0.3551, 0, 0.9269]], "relaxed_in": "r²SCAN", "before_relaxation": {"source": "a calculated one from the Alexandria database", "space_group": "C2/m", "cell": {"a": 16.847, "b": 4.421, "c": 5.249, "beta": 99.93}, "sites": [["Ca", "2a", 0, 0, 0], ["Ca", "4i", 0.1598, 0, 0.5748], ["Ni", "4i", 0.2199, 0, 0.0891], ["Sn", "2d", 0, 0.5, 0.5], ["Sn", "4i", 0.3561, 0, 0.9259]]}}, "notes_on_the_results": {"notes": ["Another structure of this formula, one from Alexandria in space group Cmcm, lies 29 meV per atom below the crystal. That structure has a formation energy of −0.556 eV per atom and 23.2 Å³ per atom, and is listed with 16 atoms in its primitive cell. On its own mesh of k-points, that structure's gap is zero in r²SCAN.", "No lower state came from starting with parallel or opposed spins."]}, "run_times": {"relaxation_and_ground_state": ["The learned potential PET-OMat, first guess at the structure, which DFT may not use (8 atoms): 8 s on 4 vCPUs (AMD EPYC).", "r²SCAN single point, 3 runs (8 atoms): from 21 s (60 k-points, spin-polarised) to 22 s (240 k-points, light settings) on 4 vCPUs (Intel Xeon), summing to 65 s.", "r²SCAN single point, 9 runs: from 5 s (8 atoms, 196 k-points, spin-polarised, light settings) to 28 s (16 atoms, 120 k-points, spin-polarised, light settings) on 16 vCPUs, summing to 2.2 min.", "r²SCAN relaxation (8 atoms, 240 k-points, 5 steps): 16 s on 16 vCPUs (Intel Xeon).", "r²SCAN single point with band energies (8 atoms, 240 k-points, bands at 341 k-points): 8 s on 16 vCPUs (AMD EPYC).", "r²SCAN single point with density of states (8 atoms, 120 k-points, 960-point k-mesh for the density of states): 10 s on 16 vCPUs (AMD EPYC).", "r²SCAN+SOC single point with density of states (8 atoms, 120 k-points, 960-point k-mesh for the density of states): 33 s on 16 vCPUs (AMD EPYC).", "Together these used 58 vCPU-minutes."]}}